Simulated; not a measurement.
{"material": "amorphous Ta₀.₈Hf₀.₂O₂.₄ on Si", "family": "amorphous insulators on silicon, germanium and other cubic channels", "design": {"channel": "Si", "host": "Ta", "guest": "Hf", "share": 0.2, "nitrogen": 0}, "what": "one periodic stack of amorphous Ta₀.₈Hf₀.₂O₂.₄ and Si(001), with two interfaces", "formula": "Hf6Ta24O88Si88", "method": "A stack is periodic, with two abrupt interfaces on Si(001), and has no native oxide, interlayer, hydrogen or fixed charge. The insulator has just enough extra anions to take the electrons of the faces' cut bonds. The insulator was melted and quenched between the faces by the learned potential PET-MAD, with every mass set to 25 u, under restraints that keep the channel whole, its back bonds free of anions, the anions apart and the film unpolarised. Then r²SCAN relaxed it for up to about eight steps at one k-point, with the channel's inner planes held, and lined up the two sides by the potentials at their atoms. The insulator's edges are medians over 6 cells of the glass alone, which PET-MAD quenched and r²SCAN relaxed. They are from PBE0 with 1/ε∞ of exact exchange, in one snapshot of PET-MAD's zero-point and 300 K vibrations. The channel's edges are HSE06's at r²SCAN's lattice, with the valence edge raised as spin–orbit coupling raises r²SCAN's. The code is our DFT code, but for the channel's lattice and spin–orbit shift and the glass's ε∞, which are VASP's.", "check_against_measurements": {"summary": "This method failed its check, against internal photoemission from one group on 12 channels and photoemission from seven groups on silicon. Between channels, a change in the insulator's conduction edge over the channel's valence edge was 0.68 eV off (root mean square), where 0.5 was allowed and predicting no change gives 0.70. A change of insulator was 0.69 eV off for electrons, against 0.64, and 0.87 for holes, against 0.92. Without silica, both were about twice as far off as predicting no change. Against internal photoemission, the conduction edges of insulators other than silica lay 0.5 eV too low on silicon, on average, and 0.5 eV too high on germanium. Barriers for holes were 0.7 eV too high on average, and Al₂O₃'s and HfO₂'s on silicon 0.9 to 2.3 eV too high. Nine of the alloy channels weren't compared, SiGe among them. The channel's gap, which the barrier for electrons subtracts, is unchecked, as are the density, the permittivity and the bonds.", "properties": {}}, "caveats": ["The potential feels no long-range field, and it sets where the ions near the interface end up, and so the interface's dipole. Melting eight pairs again in r²SCAN moved their mean barriers by up to 0.7 eV, and the standard errors leave that out.", "A stack has a gap if r²SCAN gives it over 0.3 eV at its one k-point. The others are averaged in, and the mean is unsound if they are the majority.", "By our own rule, a cell is partly crystallised if its cations' strongest Bragg peak is over half a perfect crystal's. Glassy ones have 0.15 to 0.4 of it, and some lie between.", "The hybrid's gaps of these glasses can miss those of real films by about 2 eV either way. Silica's is 9.9 eV against a measured 8.9 (Afanas'ev and Stesmans, 2000)."], "against_photoemission": "This very pair wasn't compared. In the check's Ta₂O₅ on Si, the barrier for holes is 0.53 eV above one group's measured value. This design may miss by another amount.", "this_stack": {"electron_barrier_ev": 0.816, "hole_barrier_ev": 3.825, "r2scan_gap_at_one_k_point_ev": 0.869}, "mean_of_all_stacks": {"electron_barrier_ev": 0.669, "hole_barrier_ev": 3.971, "percent_with_a_gap": 100.0}, "partly_crystallised": false, "strongest_bragg_peak_of_the_cations": 0.247, "mean_atom_of_the_channel_faces": {"bonds_to_insulator_anions": 2.0, "bonds_to_insulator_cations": 0.0, "bonds_along_the_face": 0.0, "share_with_under_four_bonds": 0.0}, "largest_force_left_ev_angstrom": 0.134, "quench_ps": 13.8, "structure_from_learned_potential": {"lattice_angstrom": [[10.88, 0.0, 0.0], [0.0, 10.88, 0.0], [0.0, 0.0, 31.739]], "sites_fractional": [["Si", 0.9719, 0.9915, 0.4317], ["Si", 0.2787, 0.2715, 0.4254], ["Si", 0.9676, 0.4869, 0.4274], ["Si", 0.2616, 0.752, 0.4372], ["Si", 0.4633, 0.9642, 0.4313], ["Si", 0.7658, 0.2797, 0.4239], ["Si", 0.481, 0.4836, 0.43], ["Si", 0.7711, 0.7772, 0.4319], ["Si", 0.1232, 0.3789, 0.3876], ["Si", 0.3773, 0.12, 0.3857], ["Si", 0.122, 0.8732, 0.3927], ["Si", 0.3707, 0.6253, 0.3881], ["Si", 0.6202, 0.3827, 0.3838], ["Si", 0.8704, 0.1263, 0.3851], ["Si", 0.6197, 0.8726, 0.3889], ["Si", 0.8685, 0.6322, 0.3857], ["Si", 0.0015, 0.2504, 0.3436], ["Si", 0.2451, 0.9964, 0.345], ["Si", 0.0029, 0.7522, 0.3446], ["Si", 0.2478, 0.5018, 0.3437], ["Si", 0.5016, 0.247, 0.3426], ["Si", 0.7437, 0.9988, 0.3438], ["Si", 0.4987, 0.7473, 0.3443], ["Si", 0.7487, 0.5045, 0.3421], ["Si", 0.125, 0.125, 0.2999], ["Si", 0.375, 0.375, 0.2999], ["Si", 0.125, 0.625, 0.2999], ["Si", 0.375, 0.875, 0.2999], ["Si", 0.625, 0.125, 0.2999], ["Si", 0.875, 0.375, 0.2999], ["Si", 0.625, 0.625, 0.2999], ["Si", 0.875, 0.875, 0.2999], ["Si", 0.0, 0.0, 0.2571], ["Si", 0.25, 0.25, 0.2571], ["Si", 0.0, 0.5, 0.2571], ["Si", 0.25, 0.75, 0.2571], ["Si", 0.5, 0.0, 0.2571], ["Si", 0.75, 0.25, 0.2571], ["Si", 0.5, 0.5, 0.2571], ["Si", 0.75, 0.75, 0.2571], ["Si", 0.125, 0.375, 0.2142], ["Si", 0.375, 0.125, 0.2142], ["Si", 0.125, 0.875, 0.2142], ["Si", 0.375, 0.625, 0.2142], ["Si", 0.625, 0.375, 0.2142], ["Si", 0.875, 0.125, 0.2142], ["Si", 0.625, 0.875, 0.2142], ["Si", 0.875, 0.625, 0.2142], ["Si", 0.0, 0.25, 0.1714], ["Si", 0.25, 0.0, 0.1714], ["Si", 0.0, 0.75, 0.1714], ["Si", 0.25, 0.5, 0.1714], ["Si", 0.5, 0.25, 0.1714], ["Si", 0.75, 0.0, 0.1714], ["Si", 0.5, 0.75, 0.1714], ["Si", 0.75, 0.5, 0.1714], ["Si", 0.125, 0.125, 0.1285], ["Si", 0.375, 0.375, 0.1285], ["Si", 0.125, 0.625, 0.1285], ["Si", 0.375, 0.875, 0.1285], ["Si", 0.625, 0.125, 0.1285], ["Si", 0.875, 0.375, 0.1285], ["Si", 0.625, 0.625, 0.1285], ["Si", 0.875, 0.875, 0.1285], ["Si", 0.9921, 0.004, 0.0865], ["Si", 0.2484, 0.2561, 0.0847], ["Si", 0.9959, 0.5049, 0.0846], ["Si", 0.2544, 0.748, 0.0872], ["Si", 0.4921, 0.007, 0.0862], ["Si", 0.7449, 0.2554, 0.0852], ["Si", 0.4937, 0.5048, 0.0838], ["Si", 0.7512, 0.7543, 0.0859], ["Si", 0.1265, 0.3868, 0.0416], ["Si", 0.3751, 0.1351, 0.0408], ["Si", 0.1277, 0.8771, 0.05], ["Si", 0.3703, 0.6329, 0.0387], ["Si", 0.6199, 0.3799, 0.0414], ["Si", 0.8674, 0.1298, 0.0422], ["Si", 0.6226, 0.8846, 0.0466], ["Si", 0.877, 0.6363, 0.0405], ["Si", 0.0178, 0.2359, 0.0046], ["Si", 0.2218, 0.0213, 0.0069], ["Si", 0.0312, 0.7485, 0.002], ["Si", 0.2255, 0.5296, 0.9944], ["Si", 0.5127, 0.244, 0.9955], ["Si", 0.7142, 0.03, 0.0017], ["Si", 0.5235, 0.7472, 0.0018], ["Si", 0.7247, 0.5301, 0.0022], ["O", 0.1277, 0.3474, 0.6], ["Ta", 0.7878, 0.7088, 0.6246], ["Ta", 0.1516, 0.1722, 0.6129], ["Hf", 0.3682, 0.3627, 0.6609], ["O", 0.6808, 0.1713, 0.5529], ["O", 0.6282, 0.697, 0.716], ["O", 0.9548, 0.2803, 0.8586], ["O", 0.2324, 0.9664, 0.873], ["O", 0.1941, 0.7792, 0.6535], ["O", 0.8762, 0.4709, 0.8055], ["Ta", 0.1228, 0.555, 0.5153], ["Ta", 0.6419, 0.8747, 0.9163], ["O", 0.4888, 0.9961, 0.6345], ["O", 0.2419, 0.951, 0.961], ["O", 0.1549, 0.3938, 0.5082], ["O", 0.6938, 0.4796, 0.8632], ["O", 0.2323, 0.3368, 0.7073], ["O", 0.0023, 0.5571, 0.4711], ["O", 0.6986, 0.5814, 0.6479], ["Hf", 0.644, 0.6166, 0.5181], ["O", 0.5115, 0.9535, 0.8838], ["O", 0.7575, 0.9354, 0.776], ["O", 0.3824, 0.0102, 0.7958], ["O", 0.1227, 0.9277, 0.7138], ["O", 0.7702, 0.4911, 0.9548], ["Ta", 0.7263, 0.8407, 0.7233], ["O", 0.0089, 0.0695, 0.4731], ["O", 0.4594, 0.2607, 0.5142], ["O", 0.742, 0.7062, 0.569], ["O", 0.1009, 0.7788, 0.8919], ["O", 0.6939, 0.233, 0.4669], ["Ta", 0.7877, 0.3116, 0.5533], ["O", 0.3644, 0.8606, 0.4478], ["O", 0.461, 0.2925, 0.9512], ["O", 0.1188, 0.6574, 0.722], ["O", 0.2362, 0.5911, 0.5685], ["O", 0.776, 0.7127, 0.7757], ["O", 0.492, 0.6542, 0.5517], ["Ta", 0.5783, 0.1615, 0.5035], ["O", 0.8137, 0.6796, 0.8496], ["O", 0.0978, 0.6017, 0.8239], ["O", 0.5198, 0.0187, 0.4757], ["O", 0.413, 0.7472, 0.6328], ["O", 0.9772, 0.284, 0.9568], ["O", 0.8713, 0.8844, 0.4439], ["O", 0.3482, 0.8144, 0.7137], ["Ta", 0.1181, 0.2703, 0.7433], ["Hf", 0.3008, 0.6375, 0.7077], ["O", 0.017, 0.062, 0.9053], ["O", 0.2516, 0.5341, 0.6534], ["Hf", 0.092, 0.2052, 0.5049], ["O", 0.9725, 0.4364, 0.6596], ["O", 0.8949, 0.8268, 0.7123], ["O", 0.5427, 0.5377, 0.472], ["O", 0.7359, 0.963, 0.9554], ["O", 0.9585, 0.2589, 0.7223], ["O", 0.2146, 0.2076, 0.9253], ["Ta", 0.63, 0.5241, 0.702], ["O", 0.1123, 0.3695, 0.7903], ["O", 0.7088, 0.7164, 0.9194], ["O", 0.8714, 0.3759, 0.4407], ["Ta", 0.873, 0.2949, 0.6677], ["Ta", 0.4011, 0.5936, 0.8231], ["O", 0.1099, 0.1185, 0.997], ["O", 0.3389, 0.5833, 0.768], ["O", 0.007, 0.8481, 0.9634], ["O", 0.3905, 0.4598, 0.8589], ["O", 0.3597, 0.0324, 0.7014], ["O", 0.3776, 0.3775, 0.4395], ["O", 0.9499, 0.5182, 0.8899], ["O", 0.6181, 0.1381, 0.9883], ["Ta", 0.728, 0.563, 0.8068], ["Ta", 0.8232, 0.8396, 0.82], ["O", 0.2218, 0.0042, 0.6287], ["O", 0.5018, 0.2493, 0.684], ["Hf", 0.0877, 0.5122, 0.6175], ["Ta", 0.144, 0.7609, 0.8332], ["O", 0.7289, 0.8373, 0.6563], ["O", 0.7215, 0.7232, 0.4759], ["Ta", 0.3815, 0.0316, 0.8544], ["O", 0.01, 0.5589, 0.5604], ["O", 0.8218, 0.3326, 0.6086], ["Ta", 0.112, 0.9259, 0.9219], ["O", 0.2761, 0.4683, 0.952], ["O", 0.9911, 0.8588, 0.8212], ["O", 0.1364, 0.1223, 0.5569], ["O", 0.3149, 0.7185, 0.85], ["O", 0.9605, 0.6961, 0.6404], ["O", 0.7193, 0.4553, 0.5336], ["O", 0.1234, 0.6391, 0.985], ["Ta", 0.5785, 0.0982, 0.673], ["O", 0.0054, 0.1779, 0.6451], ["O", 0.7389, 0.3877, 0.6927], ["Ta", 0.0557, 0.2369, 0.9064], ["Ta", 0.0215, 0.4368, 0.8388], ["O", 0.7482, 0.9102, 0.8676], ["Ta", 0.0555, 0.7828, 0.6895], ["Ta", 0.3404, 0.9093, 0.6551], ["O", 0.5155, 0.8216, 0.9568], ["Ta", 0.3899, 0.6121, 0.5955], ["O", 0.928, 0.2762, 0.5251], ["O", 0.6482, 0.4881, 0.7611], ["O", 0.5629, 0.6436, 0.8214], ["O", 0.2169, 0.6783, 0.4799], ["O", 0.4506, 0.4614, 0.6129], ["O", 0.2291, 0.1938, 0.4648], ["Hf", 0.3338, 0.3442, 0.9077], ["O", 0.3098, 0.2233, 0.6288], ["O", 0.617, 0.9798, 0.7141], ["O", 0.3876, 0.1944, 0.8662], ["O", 0.4594, 0.5092, 0.6969], ["Ta", 0.2676, 0.9668, 0.7481], ["O", 0.1523, 0.3769, 0.8786], ["O", 0.6173, 0.632, 0.9949], ["Ta", 0.7892, 0.5662, 0.9007], ["O", 0.1794, 0.1199, 0.7617], ["O", 0.7345, 0.1554, 0.6611], ["O", 0.2128, 0.8381, 0.7856]]}, "structure_after_r2scan": {"lattice_angstrom": [[10.88, 0.0, 0.0], [0.0, 10.88, 0.0], [0.0, 0.0, 31.739]], "sites_fractional": [["Si", 0.9782, 0.9913, 0.4308], ["Si", 0.2848, 0.2688, 0.4258], ["Si", 0.9728, 0.4882, 0.4254], ["Si", 0.2698, 0.755, 0.4332], ["Si", 0.4691, 0.9667, 0.428], ["Si", 0.7677, 0.2834, 0.4245], ["Si", 0.487, 0.4817, 0.4291], ["Si", 0.777, 0.778, 0.4305], ["Si", 0.1272, 0.3757, 0.3884], ["Si", 0.3792, 0.1208, 0.3841], ["Si", 0.1246, 0.8735, 0.3917], ["Si", 0.3766, 0.6235, 0.3872], ["Si", 0.6235, 0.3814, 0.3832], ["Si", 0.8719, 0.1271, 0.3864], ["Si", 0.6246, 0.8721, 0.3879], ["Si", 0.8728, 0.6337, 0.3847], ["Si", 0.0018, 0.2508, 0.3438], ["Si", 0.2462, 0.9964, 0.3441], ["Si", 0.0049, 0.7539, 0.3436], ["Si", 0.2491, 0.5008, 0.3437], ["Si", 0.5029, 0.2482, 0.3418], ["Si", 0.7464, 0.0009, 0.3437], ["Si", 0.5013, 0.748, 0.3435], ["Si", 0.7508, 0.5052, 0.3418], ["Si", 0.125, 0.125, 0.2999], ["Si", 0.375, 0.375, 0.2999], ["Si", 0.125, 0.625, 0.2999], ["Si", 0.375, 0.875, 0.2999], ["Si", 0.625, 0.125, 0.2999], ["Si", 0.875, 0.375, 0.2999], ["Si", 0.625, 0.625, 0.2999], ["Si", 0.875, 0.875, 0.2999], ["Si", 0.0, 0.0, 0.2571], ["Si", 0.25, 0.25, 0.2571], ["Si", 0.0, 0.5, 0.2571], ["Si", 0.25, 0.75, 0.2571], ["Si", 0.5, 0.0, 0.2571], ["Si", 0.75, 0.25, 0.2571], ["Si", 0.5, 0.5, 0.2571], ["Si", 0.75, 0.75, 0.2571], ["Si", 0.125, 0.375, 0.2142], ["Si", 0.375, 0.125, 0.2142], ["Si", 0.125, 0.875, 0.2142], ["Si", 0.375, 0.625, 0.2142], ["Si", 0.625, 0.375, 0.2142], ["Si", 0.875, 0.125, 0.2142], ["Si", 0.625, 0.875, 0.2142], ["Si", 0.875, 0.625, 0.2142], ["Si", 0.0, 0.25, 0.1714], ["Si", 0.25, 0.0, 0.1714], ["Si", 0.0, 0.75, 0.1714], ["Si", 0.25, 0.5, 0.1714], ["Si", 0.5, 0.25, 0.1714], ["Si", 0.75, 0.0, 0.1714], ["Si", 0.5, 0.75, 0.1714], ["Si", 0.75, 0.5, 0.1714], ["Si", 0.125, 0.125, 0.1285], ["Si", 0.375, 0.375, 0.1285], ["Si", 0.125, 0.625, 0.1285], ["Si", 0.375, 0.875, 0.1285], ["Si", 0.625, 0.125, 0.1285], ["Si", 0.875, 0.375, 0.1285], ["Si", 0.625, 0.625, 0.1285], ["Si", 0.875, 0.875, 0.1285], ["Si", 0.9953, 0.9995, 0.0862], ["Si", 0.2514, 0.2514, 0.0844], ["Si", 0.9998, 0.5001, 0.0843], ["Si", 0.2577, 0.7435, 0.0866], ["Si", 0.496, 0.0025, 0.0858], ["Si", 0.7482, 0.2503, 0.085], ["Si", 0.4976, 0.5003, 0.0835], ["Si", 0.7543, 0.7504, 0.0856], ["Si", 0.1276, 0.3778, 0.0407], ["Si", 0.3772, 0.1278, 0.0399], ["Si", 0.1272, 0.8684, 0.0491], ["Si", 0.3725, 0.6243, 0.0376], ["Si", 0.6224, 0.3715, 0.0408], ["Si", 0.8678, 0.1209, 0.0414], ["Si", 0.624, 0.8763, 0.0456], ["Si", 0.8786, 0.6291, 0.04], ["Si", 0.02, 0.224, 0.0042], ["Si", 0.2241, 0.0115, 0.0068], ["Si", 0.0352, 0.734, 0.0014], ["Si", 0.2299, 0.5157, 0.9936], ["Si", 0.518, 0.2329, 0.995], ["Si", 0.7165, 0.0189, 0.0005], ["Si", 0.5281, 0.7352, 0.001], ["Si", 0.7285, 0.5201, 0.0019], ["O", 0.1427, 0.2802, 0.5725], ["Ta", 0.8049, 0.7179, 0.6212], ["Ta", 0.1744, 0.1142, 0.6034], ["Hf", 0.4123, 0.3085, 0.6597], ["O", 0.6861, 0.1577, 0.5491], ["O", 0.6517, 0.6739, 0.7115], ["O", 0.9687, 0.2553, 0.8572], ["O", 0.2429, 0.9344, 0.8692], ["O", 0.2231, 0.7393, 0.648], ["O", 0.8975, 0.4536, 0.8041], ["Ta", 0.142, 0.5486, 0.5082], ["Ta", 0.6505, 0.8568, 0.9157], ["O", 0.5166, 0.9314, 0.6337], ["O", 0.2474, 0.9372, 0.9609], ["O", 0.1699, 0.3908, 0.4963], ["O", 0.712, 0.4559, 0.8619], ["O", 0.2793, 0.3012, 0.7086], ["O", 0.0103, 0.5605, 0.4692], ["O", 0.7366, 0.5764, 0.6439], ["Hf", 0.659, 0.6071, 0.5163], ["O", 0.5205, 0.9285, 0.8804], ["O", 0.815, 0.9132, 0.7716], ["O", 0.388, 0.9761, 0.792], ["O", 0.1301, 0.8861, 0.7082], ["O", 0.7788, 0.4774, 0.9549], ["Ta", 0.7545, 0.8107, 0.7238], ["O", 0.0242, 0.068, 0.4712], ["O", 0.4558, 0.2546, 0.5186], ["O", 0.7585, 0.7125, 0.5665], ["O", 0.1428, 0.7414, 0.896], ["O", 0.6978, 0.2511, 0.4707], ["Ta", 0.7992, 0.2948, 0.5446], ["O", 0.3699, 0.8642, 0.4448], ["O", 0.4699, 0.2817, 0.9498], ["O", 0.1412, 0.608, 0.7101], ["O", 0.277, 0.5386, 0.5631], ["O", 0.7733, 0.6997, 0.7775], ["O", 0.5201, 0.6276, 0.5574], ["Ta", 0.5764, 0.1631, 0.5022], ["O", 0.8216, 0.6568, 0.8478], ["O", 0.1291, 0.5706, 0.8252], ["O", 0.5276, 0.0214, 0.4722], ["O", 0.4365, 0.6775, 0.6425], ["O", 0.9823, 0.2654, 0.9549], ["O", 0.8761, 0.8852, 0.4439], ["O", 0.3578, 0.7777, 0.7138], ["Ta", 0.1478, 0.2437, 0.7397], ["Hf", 0.3258, 0.5977, 0.6975], ["O", 0.0328, 0.0358, 0.9034], ["O", 0.2857, 0.4776, 0.6449], ["Hf", 0.114, 0.193, 0.5069], ["O", 0.0155, 0.3935, 0.6448], ["O", 0.9093, 0.7572, 0.7077], ["O", 0.5505, 0.5328, 0.472], ["O", 0.7426, 0.9493, 0.9541], ["O", 0.9994, 0.2382, 0.711], ["O", 0.2254, 0.1873, 0.9258], ["Ta", 0.6675, 0.4995, 0.6953], ["O", 0.1252, 0.3353, 0.7886], ["O", 0.7216, 0.7011, 0.917], ["O", 0.8704, 0.3845, 0.4392], ["Ta", 0.9043, 0.2618, 0.6571], ["Ta", 0.404, 0.5545, 0.8158], ["O", 0.1124, 0.1072, 0.9954], ["O", 0.3534, 0.5433, 0.7594], ["O", 0.0126, 0.8272, 0.9602], ["O", 0.3886, 0.4283, 0.8542], ["O", 0.3619, 0.9925, 0.6972], ["O", 0.3861, 0.3734, 0.4396], ["O", 0.9607, 0.4976, 0.8873], ["O", 0.6208, 0.1256, 0.9855], ["Ta", 0.7439, 0.5385, 0.8054], ["Ta", 0.8425, 0.8208, 0.8212], ["O", 0.2561, 0.9624, 0.6217], ["O", 0.5389, 0.1765, 0.6716], ["Hf", 0.1381, 0.4388, 0.601], ["Ta", 0.1676, 0.7321, 0.8363], ["O", 0.7459, 0.8497, 0.6553], ["O", 0.7282, 0.7197, 0.4743], ["Ta", 0.3905, 0.0042, 0.8511], ["O", 0.0461, 0.5371, 0.5581], ["O", 0.8447, 0.2952, 0.5998], ["Ta", 0.1267, 0.8984, 0.9212], ["O", 0.2802, 0.4533, 0.9507], ["O", 0.0091, 0.8266, 0.8316], ["O", 0.1565, 0.0602, 0.5483], ["O", 0.344, 0.6973, 0.8413], ["O", 0.9768, 0.7164, 0.6297], ["O", 0.7419, 0.4519, 0.5326], ["O", 0.1269, 0.625, 0.9839], ["Ta", 0.6336, 0.0337, 0.6655], ["O", 0.03, 0.1356, 0.6335], ["O", 0.7731, 0.3626, 0.6812], ["Ta", 0.0651, 0.2104, 0.9066], ["Ta", 0.038, 0.408, 0.8374], ["O", 0.7549, 0.894, 0.8644], ["Ta", 0.0764, 0.7422, 0.6817], ["Ta", 0.3639, 0.8669, 0.6547], ["O", 0.5233, 0.8075, 0.9549], ["Ta", 0.4195, 0.5572, 0.5973], ["O", 0.9396, 0.2619, 0.5167], ["O", 0.701, 0.4675, 0.7529], ["O", 0.5693, 0.5864, 0.8133], ["O", 0.232, 0.6783, 0.4765], ["O", 0.4913, 0.4073, 0.6105], ["O", 0.2466, 0.1837, 0.4652], ["Hf", 0.3391, 0.3253, 0.9077], ["O", 0.3068, 0.2086, 0.6251], ["O", 0.643, 0.9558, 0.7171], ["O", 0.389, 0.1653, 0.8641], ["O", 0.4994, 0.4632, 0.6926], ["Ta", 0.2737, 0.9281, 0.7459], ["O", 0.1608, 0.3532, 0.8794], ["O", 0.6206, 0.6201, 0.9919], ["Ta", 0.8021, 0.5454, 0.9003], ["O", 0.1873, 0.0842, 0.7557], ["O", 0.7831, 0.1148, 0.6565], ["O", 0.2057, 0.8095, 0.7838]]}, "definitions": "The barrier for holes is the channel's valence edge less the insulator's, and that for electrons is the insulator's conduction edge less the channel's. By our own rule, the glass's valence edge passes over one filled level for every 20 anions, which in oxides usually puts it 0.2 to 0.7 eV under the highest, and with nitrogen can put it further. Its conduction edge passes over up to as many empty levels that are spread over fewer than ten atoms.", "run_times": ["r²SCAN and HSE06 on the channel's crystal in our DFT code (8 atoms): 26 s on 16 vCPUs (Intel Xeon).", "melt, quench and vibrations of the glass with PET-MAD, 6 runs (102 atoms): 1,448 to 2,273 s each on 4 vCPUs (AMD EPYC).", "r²SCAN relaxation of the glass in our DFT code, 6 runs (102 atoms): 154 to 651 s each on 16 vCPUs (AMD EPYC, Intel Xeon).", "levels of the glass in our DFT code, once with HSE06 and twice with dielectric-dependent PBE0, 6 runs (102 atoms): 283 to 591 s each on 16 vCPUs (AMD EPYC, Intel Xeon).", "melt and quench of the insulator on the channel with PET-MAD, 10 runs (206 atoms): 830 to 1,668 s each on 16 vCPUs (AMD EPYC, Intel Xeon).", "r²SCAN relaxation of the stack in our DFT code, 10 runs (206 atoms): 99 to 617 s each on 16 vCPUs (AMD EPYC, Intel Xeon)."]}